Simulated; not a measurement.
{"formula": "SrSnV2O8", "space_group": "C2/c", "property": "band gap under pressure", "method": {"name": "r²SCAN, from cells of slightly less and more volume with the shape and atoms relaxed, at 0 K", "program": "dft", "known_error": "In our tests of r²SCAN on nine mostly stiff crystals without moments, the gap's dE/d ln V was on average 1.0 eV from the measured one and its dE/dP 7 meV per GPa, though a soft crystal's error per GPa can be many times that."}, "notes": ["The slopes leave out spin–orbit coupling, which can change them.", "The remaining notes are on the crystal's structure and ground state.", "In our tests on thirteen oxides of pentavalent V, the gap in r²SCAN was from 13% narrower than the measured one to 30% wider, and more often wider."], "structure": {"cell": {"a": 16.718, "b": 5.669, "c": 8.583, "beta": 118.91}, "sites": [["Sr", "4e", 0, 0.6724, 0.25], ["Sn", "4c", 0.25, 0.25, 0], ["V", "8f", 0.1404, 0.2327, 0.2611], ["O", "8f", 0.0396, 0.2804, 0.087], ["O", "8f", 0.1375, 0.0408, 0.8557], ["O", "8f", 0.1589, 0.4722, 0.4033], ["O", "8f", 0.2254, 0.2254, 0.2083]], "relaxed_in": "r²SCAN", "starting_structure": "a guess, made by putting other elements into another crystal's structure, and relaxing or resizing it with learned potentials"}, "values": {"gap_slope_with_pressure_meV_per_GPa": 32.1, "gap_slope_with_log_volume_eV": -1.8, "least_direct_gap_slope_with_log_volume_eV": -1.11, "hydrostatic_bulk_modulus_GPa": 55.9}, "ground_state": {"method": "r²SCAN", "program": "dft", "energy_above_hull_meV_per_atom": 0, "band_gap_eV": 3.68, "band_gap_with_spin_orbit_eV": 3.68, "magnetic_order": "none"}, "notes_on_the_results": {"notes": ["With 2% less and more volume (steps of 0.02 in ln V), and the shape and atoms relaxed, the pressure changes by +1.16 and −1.08 GPa, which is a bulk modulus of 55.9 GPa. Each 1% of volume changes a by 0.56%, b by 0.08% and c by 0.58%, and the angles too.", "The r²SCAN gap changes by +34 meV when squeezed and by −38 meV when stretched, so dE/d ln V is −1.80 eV and dE/dP is 32.1 meV per GPa.", "The least direct gap changes by +20 meV when squeezed and by −24 meV when stretched, so its dE/d ln V is −1.11 eV and its dE/dP is 19.8 meV per GPa."]}, "run_times": {"this_property": ["r²SCAN relaxation in a fixed cell, 9 runs (24 atoms, 120 k-points): from 8 s (1 step) to 35 s (6 steps) on 16 vCPUs (AMD EPYC), summing to 3.9 min.", "r²SCAN single point with band energies, 3 runs (24 atoms): from 11 s (36 k-points, bands at 50 k-points) to 11 s (24 k-points, bands at 36 k-points) on 16 vCPUs (AMD EPYC), summing to 33 s.", "Together these used 72 vCPU-minutes."]}}